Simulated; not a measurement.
{"property": "capture of carriers at a defect's level", "host": "rutile SnO₂", "formula": "SnO2", "space_group": "P4_2/mnm", "defect": "Pd on a site of Sn", "symbol": "Pd_Sn", "level": "(+1/0)", "series": ["Capture at the levels of Pd_Sn in rutile SnO₂", "Capture at the (+1/0) level of Pd_Sn in rutile SnO₂, alone and with a neighbouring defect", "Capture at the (+1/0) level of defects on a site of Sn in rutile SnO₂", "Capture at the (+1/0) level of Pd on a cation's site, in several hosts"], "method": "Every value is calculated by DFT, and not measured, in our plane-wave PAW DFT code. Each is under its method's name: the screened hybrid HSE06; DD-r²SCAN, which is r²SCAN with a share of 1/ε∞ = 0.243 of unscreened exact exchange; the middle-range hybrid HISS; or plain r²SCAN, whose gap is too narrow. The cell has 120 sites, on r²SCAN's lattice, with one mean-value k-point and smooth cutoffs centred on 510 eV (HSE06 and HISS) and 540 eV (DD-r²SCAN and r²SCAN). Each charge's start came from a search of many sites, shapes and spins in r²SCAN and HSE06. HSE06 relaxed those starts. To find two states that a downhill path joins, one charge's structure is then given the other charge and relaxed. Each method relaxed both states at those spins, and followed each along the line through the minima, with closed shells kept unpolarised. Lower electronic states were searched for at both minima's structures, and not at the other points. The points take a looser SCF tolerance than the default, which moved a test's energy by under 0.2 meV. Where the carrier leaves its orbital on the defect, the difference of the two curves is extended as a straight line. Levels have Kumagai and Oba's correction (Phys. Rev. B 89, 195205), and count from that method's own band edges. The ions beyond the cell are added, as a second vibration that a point charge displaces, to the relaxation energies, Huang–Rhys factors, light, barriers and cross-sections. Cross-sections follow Alkauskas, Yan and Van de Walle (Phys. Rev. B 90, 075202), on each method's anharmonic curves. All take HSE06's electron–phonon coupling with the bands within 26 meV of the edge, uncorrected for the cell's charge, and a point charge's Sommerfeld factor at HSE06's harmonic mean mass. That analysis is by our own code. There is no spin–orbit coupling, dispersion term, vibrational entropy or narrowing of the gap by vibrations.", "lab_check": {"result": "This kind missed most of the marks that were set before it was compared with measurements. Only its levels passed. The figures are HSE06's, mostly for Si, Ge and GaN, and no gate oxide or silicon nitride was checked.", "levels": "Passed in HSE06 and DD-r²SCAN, and missed in the other two. 55 of 57 were found, and missed by 0.13 eV on average (10% of the gap), and by up to 0.67. DD-r²SCAN's missed by 0.13, HISS's by 0.18 and r²SCAN's by 0.28. Differences within a host missed by 0.14 eV, which is 90% of their mean size, though those over 0.2 eV had the right sign in 93% of pairs. The only three in oxides (Ga₂O₃ and ZnO) were all about 0.4 eV too shallow (34 to 71% of their depth). HSE06's gaps of GaN and AlN are 8% too narrow, and the other hybrids' 5 to 16% too wide. Oxides' gaps may be further off.", "relaxation_energies": "Missed. 20 were too large by 0.17 eV on average (53% of the measured mean), as an offset and not a factor, and the other hybrids' were larger still. In GaN about 0.07 eV of that comes from how the measured ones are defined. Changes within a host were good to 28%, and those over 0.1 eV had the right sign in 96% of pairs. Ten phonon energies were 37% too low, largely as they leave out the ions beyond the cell.", "light": "Missed. All 16 energies were too low, by 0.45 eV on average (17%; DD-r²SCAN's missed by 12% and HISS's by 11%) and by up to 1.3 in ZnO, though changes over 0.2 eV within a host all had the right sign. Ten widths in GaN were within 11% on average, but their order was unreliable.", "cross_sections": "Missed badly. 30 of 44 got a value. The 16 that release under three times their relaxation energy were off by a median factor of 10, and by up to 10⁵. The other 14 were off by a median factor of about 6,000, and by up to 10¹⁰ or more, nearly all too low, as were all 7 at attractive centres.", "barriers": "Missed. The cross-sections' own had a value for only 11, which missed by 0.02 eV on average, or as much as their size. Of the 16 classical barriers on the curves, 8 were under 0.1 eV, and the rest were 0.12 to 2.3 eV. So a high barrier or a small cross-section here doesn't show that the real capture is slow."}, "known_error": "A random sample, of 69 levels of 25 defects, was repeated in HSE06 in a cell about twice as large, at one k-point. In gaps over 2 eV the levels moved by 0.3% of the gap on average, the relaxation energies by 1.5% of their mean and the barriers by 5% of theirs. In narrower gaps those were 1.3%, 7% and 27%, the last mostly in a few cases. Cross-sections typically moved under twofold, but at worst by over 10⁵ (in Ge). By the later, fuller set of those repeats, about one in nine distances between the minima, and one in seven Huang–Rhys factors, moved by 10% or more. Searching 26 crossings in all coordinates changed their barriers by about 20% of their mean, and lowered 5 by over 0.1 eV. In a small cell, VASP's HSE06 repeated 172 sums of the two relaxation energies to 0.3% of their mean in the wider gaps, and to 0.5% in the narrower. In one more it ended in another electronic state, and was 55% higher. A barrier that rests on an extended curve is rough. Searching 47 defects again, with three times the random moves, found a state that was over 0.1 eV lower at 5 of their 154 stable charges (3%), all in oxides.", "definitions": "Q is the mass-weighted distance along the straight line from the higher charge's minimum (x = 0) to the lower's (x = 1). A charge's relaxation energy is its energy at the other's structure above its own minimum. Its phonon energy is from the cell's curvature along Q about that minimum, and its Huang–Rhys factor counts the phonons in its relaxation. A barrier on the curves is the least classical energy at which the two states meet, with the carrier at its band's edge. Tunnelling or a crossing off the line can make a real activation energy far lower, and a repulsive centre's field adds to it. Marcus's is (released − λ)²/4λ, for the mean relaxation energy λ, where the two are within twofold. A capture is inverted if it releases more than the final charge's relaxation energy. Light's energies are vertical ones, between the level and that band's edge. They're given where they lie in the gap and both charges keep the carrier on the defect, and don't show that it glows. A width is at half height, for a Gaussian. It takes one vibration along the line for all those in the cell, and so is narrower than they would give wherever soft and stiff ones both take part. A cross-section is for direct capture by many phonons alone, into one final structure, and is the coefficient over √(3kT/m), with the density-of-states mass. It leaves out capture through excited or hydrogen-like states, other vibrations, Auger capture and light, so a real one can be far larger. The carrier is taken to be in its band, though many oxides trap holes by themselves. A host's atom between the sites, with an empty site beside it, has sometimes just swung aside by about 1 Å, with its bonds whole. A small v is a vacancy.", "notes_with_values_in_HSE06_unless_they_name_another_method": ["Some of these results are doubtful; see the notes after them."], "band_gap_eV": {"HSE06": 2.86, "DD-r²SCAN": 3.99, "HISS": 4.05, "r²SCAN": 1.78}, "level_above_valence_band_eV": {"HSE06": 0.25, "DD-r²SCAN": 0.85, "HISS": 0.82}, "distance_between_the_minima_u½Å": {"HSE06": 2.33, "DD-r²SCAN": 2.71, "HISS": 2.89}, "longest_move_of_an_atom_Å": {"HSE06": 0.12, "DD-r²SCAN": 0.14, "HISS": 0.15}, "part_of_each_relaxation_energy_from_ions_beyond_the_cell_eV": 0.28, "states": [{"charge": 1, "net_spin_μB": 1, "structure_in_HSE06": "One Pd lies on a 6-fold site of Sn, with 6 O at 1.95 to 2.00 Å.", "relaxation_energy_eV": {"HSE06": 0.68, "DD-r²SCAN": 0.94, "HISS": 1.11}, "phonon_energy_meV": {"HSE06": 28, "DD-r²SCAN": 28, "HISS": 28}, "Huang_Rhys_factor": {"HSE06": 18.0, "DD-r²SCAN": 27.0, "HISS": 34.0}}, {"charge": 0, "net_spin_μB": 0, "structure_in_HSE06": "One Pd lies on a 6-fold site of Sn, with 6 O at 2.00 to 2.01 Å.", "relaxation_energy_eV": {"HSE06": 0.97, "DD-r²SCAN": 1.1, "HISS": 1.18}, "phonon_energy_meV": {"HSE06": 35, "DD-r²SCAN": 33, "HISS": 33}, "Huang_Rhys_factor": {"HSE06": 23.0, "DD-r²SCAN": 28.0, "HISS": 31.0}}], "electron_capture": {"reaction": "Pd_Sn(+1) + e⁻ → Pd_Sn(0)", "centre": "attractive", "energy_released_eV": {"HSE06": 2.61, "DD-r²SCAN": 3.14, "HISS": 3.23}, "Marcus's_barrier_eV": {"HSE06": 0.97, "DD-r²SCAN": 1.1, "HISS": 0.95}, "emitted_light_eV": {"HSE06": 1.64, "DD-r²SCAN": 2.04, "HISS": 2.05}, "its_width_at_0_K_eV": {"HSE06": 0.5, "DD-r²SCAN": 0.5, "HISS": 0.51}, "doubts_on_the_cross_section": "The coupling along the line is very weak, as it is where symmetry forbids it, so other vibrations, or a band just past the edge, may carry the capture. With the coupling at Pd_Sn(+1) instead, HSE06 gives under 1e-24 cm². An attractive centre often captures much faster through its hydrogen-like states.", "direct_multiphonon_cross_section_at_300_K_cm²": {"HSE06": 5.4e-23, "DD-r²SCAN": "under 1e-24", "HISS": "under 1e-24"}, "in_HSE06": {"coupling_eV_per_u½Å": 0.0018, "coupling_taken_at": "Pd_Sn(0)", "Sommerfeld_factor_at_300_K": 7.0, "coefficient_at_300_K_cm³_per_s": 1.3e-15, "cross_section_cm²": {"150 K": 4.2e-24, "450 K": 6.3e-22}, "its_activation_energy_near_300_K_eV": 0.14}}, "hole_capture": {"reaction": "Pd_Sn(0) + h⁺ → Pd_Sn(+1)", "centre": "neutral", "energy_released_eV": {"HSE06": 0.25, "DD-r²SCAN": 0.85, "HISS": 0.82}, "barrier_rests_on_an_extended_curve_in": "DD-r²SCAN", "barrier_on_the_curves_eV": {"DD-r²SCAN": 0.01, "HISS": 0.02}, "Marcus's_barrier_eV": {"HSE06": 0.1, "DD-r²SCAN": 0.01, "HISS": 0.02}, "absorbed_light_that_frees_the_carrier_eV": {"HSE06": 1.22, "DD-r²SCAN": 1.95, "HISS": 2.0}, "doubts_on_the_cross_section": "The coupling along the line is very weak, as it is where symmetry forbids it, so other vibrations, or a band just past the edge, may carry the capture. With the coupling at Pd_Sn(0) instead, HSE06 gives 1.8e-22 cm².", "direct_multiphonon_cross_section_at_300_K_cm²": {"HSE06": 1e-18, "DD-r²SCAN": 2.7e-17, "HISS": 1.7e-17}, "its_range_among_the_hybrids_in_decades": 1.4, "in_HSE06": {"coupling_eV_per_u½Å": 0.0014, "coupling_taken_at": "Pd_Sn(+1)", "Sommerfeld_factor_at_300_K": 1.0, "coefficient_at_300_K_cm³_per_s": 1e-11, "cross_section_cm²": {"150 K": 4.9e-19, "450 K": 1.7e-18}, "its_activation_energy_near_300_K_eV": 0.03}}, "agreement_between_methods": {"the_level_lies": {"in the gap's lower half": "HSE06, DD-r²SCAN and HISS"}, "the_lower_barrier_on_the_curves_is": {"the hole's": "HSE06, DD-r²SCAN and HISS"}, "the_electron's_capture_is": {"inverted": "HSE06, DD-r²SCAN and HISS"}, "the_hole's_capture_is": {"not inverted": "HSE06, DD-r²SCAN and HISS"}, "range_of_λ_among_the_hybrids_as_percent_of_its_mean": 32}, "atoms_in_HSE06": {"orbital_that_takes_the_carrier": "By Löwdin's projections at x = 0.5 and one k-point, which can make like atoms differ, it has 58% on O1 (mostly p), 18% on Pd1 (mostly d) and 8% on O2 (mostly p), and 2% on the half of the atoms that is furthest from the defect.", "bonds_and_near_distances_that_change_most_Å_from_+1_to_0": ["Sn1–O1 2.268 → 2.078", "Sn2–O1 2.268 → 2.078", "O8–Sn1 2.015 → 2.075", "Sn2–O7 2.015 → 2.075", "O1–Pd1 1.946 → 2.004", "O2–Pd1 1.949 → 2.004"], "columns": "atom | place at x = 0, in Å from the defect's middle | move to x = 1, in Å | moments at x = 0 and 1, in μB | Bader charges likewise", "nearest_atoms": ["Pd1 | 0.00 0.00 0.00 | -0.04 -0.04 0.00 | 0.15 0.00 | 1.67 1.63", "O1 | -1.38 -1.38 0.00 | -0.07 -0.08 0.00 | 0.74 0.00 | -0.72 -1.16", "O2 | 1.38 1.38 0.00 | 0.00 0.01 0.00 | 0.03 0.00 | -1.11 -1.16", "O3 | 0.88 -0.91 1.55 | -0.02 -0.03 0.00 | 0.00 0.00 | -1.14 -1.15", "O4 | 0.88 -0.91 -1.55 | -0.02 -0.03 0.00 | 0.00 0.00 | -1.14 -1.15", "O5 | -0.91 0.88 -1.55 | -0.02 -0.02 0.00 | 0.00 0.00 | -1.14 -1.15", "O6 | -0.91 0.88 1.55 | -0.02 -0.02 0.00 | 0.00 0.00 | -1.14 -1.15", "Sn1 | -2.46 -2.46 1.67 | 0.07 0.07 -0.07 | 0.01 0.00 | 2.62 2.63", "Sn2 | -2.46 -2.46 -1.67 | 0.07 0.07 0.07 | 0.01 0.00 | 2.62 2.63", "O7 | -3.35 -3.35 -3.24 | 0.02 0.03 0.05 | 0.00 0.00 | -1.31 -1.32", "O8 | -3.35 -3.35 3.24 | 0.02 0.03 -0.05 | 0.00 0.00 | -1.31 -1.32"]}, "curves_in_HSE06": {"columns": "x | Q in u½Å | the cell's energy in eV above its own minimum, of Pd_Sn(+1) | of Pd_Sn(0). Brackets mark a point that the curve leaves out, as one charge's electrons are changing their state there or before it, and a dash one that wasn't obtained.", "points": ["-2.33 | -5.44 | 2.600 | 5.962", "-1.69 | -3.95 | 1.393 | 4.121", "-1.09 | -2.55 | 0.592 | 2.646", "-0.53 | -1.24 | 0.142 | 1.511", "0.00 | 0.00 | 0.000 | 0.692", "0.25 | 0.58 | 0.031 | 0.403", "0.50 | 1.17 | 0.121 | 0.186", "0.75 | 1.75 | 0.250 | 0.048", "1.00 | 2.33 | 0.395 | 0.000", "1.43 | 3.34 | (0.546) | 0.160", "1.82 | 4.26 | – | 0.626", "2.20 | 5.14 | – | 1.428", "2.57 | 6.01 | – | 2.632"]}, "host_crystal": {"primitive_cell_Å": ["0.0000 0.0000 3.2007", "4.7596 0.0000 0.0000", "0.0000 4.7596 0.0000"], "supercell_matrix": [[-2, 2, -1], [2, -1, -2], [-2, -2, 1]], "nearest_image_Å": 12.4, "means_over_directions_in_r²SCAN": {"optical_permittivity": 4.12, "static_permittivity": 11.2, "mean_longitudinal_optical_phonon_meV": 79}, "masses_of_one_band_and_valley_in_HSE06": {"electron": {"density_of_states": 0.23, "harmonic_mean": 0.23}, "hole": {"density_of_states": 1.4, "harmonic_mean": 1.4}}}, "notes_on_the_results": {"notes_with_values_in_HSE06_unless_they_name_another_method": ["In DD-r²SCAN the carrier changes its orbital on the defect between the minima. The curves keep to one orbital, so barriers beyond that change are less sure.", "In r²SCAN a carrier spread over the cell on relaxing, so there are no values."]}, "run_times": ["HSE06 relaxation and search for lower electronic states in our DFT code, 3 runs (120 atoms): 18 to 29 s each on one H100.", "HSE06 in our DFT code: both charges' relaxations, the points of both curves, and the searches for lower electronic states (120 atoms): 140 s on one H100.", "HSE06 relaxation of the perfect supercell, and band edges in the primitive cell, in our DFT code (120 atoms): 16 s on one H200.", "HSE06 electron–phonon couplings with the band edges in our DFT code (120 atoms): 103 s on one H100.", "DD-r²SCAN in our DFT code: both charges' relaxations, the points of both curves, and the searches for lower electronic states (120 atoms): 173 s on one H100.", "DD-r²SCAN relaxation of the perfect supercell, and band edges in the primitive cell, in our DFT code (120 atoms): 12 s on one H200.", "HISS in our DFT code: both charges' relaxations, the points of both curves, and the searches for lower electronic states (120 atoms): 166 s on one H100.", "HISS relaxation of the perfect supercell, and band edges in the primitive cell, in our DFT code (120 atoms): 22 s on one H200.", "r²SCAN in our DFT code: both charges' relaxations, the points of both curves, and the searches for lower electronic states (120 atoms): 818 s on 32 vCPUs (AMD EPYC 9755).", "r²SCAN relaxation of the perfect supercell, and band edges in the primitive cell, in our DFT code (120 atoms): 14 s on 32 vCPUs (Intel Xeon)."]}